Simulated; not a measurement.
{"material": "amorphous B₆₇Si₃₃ at 2.171 g/cm³", "family": "covalent amorphous films", "design": {"base": "B", "second": "Si", "second_percent": 33, "third": null, "third_percent": 0, "fourth": null, "fourth_percent": 0, "packing": 91}, "nominal_atomic_percent": {"B": 67.0, "Si": 33.0}, "method": "One cell of this glass, which learned potentials quenched from the melt and DFT then relaxed. One cell's values scatter about the glass's. Springs hindered gas molecules from forming while it was hot, and where there is Si they also hinder any O from bonding to C or H. The density is an input. So fast a quench leaves far more dangling bonds than a real film has, and the composition may really crystallise or unmix. VASP then calculated the cells in r²SCAN+rVV10 at one k-point, without spin. A cell counts as relaxed if no force is over 0.15 eV/Å. A learned potential proposes how the ions follow a strain or a field, and directions in which it slides are pinned. That can leave one cell's modulus a fifth too high. The moduli are Voigt's averages, an upper bound. Neighbours are counted within 0.4 Å of the sum of their covalent radii but not across four-membered rings, and their means are over the atoms other than hydrogen. The mean bond length averages each kind of bond's median, and leaves out bonds to hydrogen. The formation energy is from the elements' crystals and molecules, whose runs had their own cutoff and k-meshes, with no correction. The electrons' responses are plain r²SCAN's. The spectrum is of independent electrons on a finer mesh, with the empty bands raised by HSE06's shift. The index is at 633 nm, from ε∞ in a finite field, with that spectrum's dispersion. A defect's absorption can pull a cell's index below √ε∞.", "check_against_measurements": {"summary": "Against measurements on deposited films, at their measured densities, this method's mean error, and its root-mean-square error in a change, were: Young's modulus 15% high and 31% (9 cases, and 4 with no value); index 31% high and 76% (10 cases, and 7 with no value); dielectric constant κ 4% low and 23% (13 cases, and 1 with no value). Over amorphous materials of all sorts, they were 1% high and 2% for 50 bond lengths, and 1% high and 13% for 53 coordination numbers. The index did no better than predicting no change. No formation energy or thermal conductivity was compared.", "properties": {"Young's modulus": {"bar": "missed, with an error in a change of 31%, against a bar of 22% and 143% for predicting no change", "least_change_taken_as_resolved": "37%"}, "dielectric constant κ": {"bar": "missed, with an error in a change of 23%, against a bar of 15% and 40% for predicting no change", "least_change_taken_as_resolved": "27%"}, "mean bond length": {"bar": "missed, with an error in a change of 2.7% among films, against a bar of 2% and 22% for predicting no change", "least_change_taken_as_resolved": "4%"}, "mean coordination number": {"bar": "missed, with an error in a change of 13% (15% among films), against a bar of 10% and 69% for predicting no change", "least_change_taken_as_resolved": "17%"}}, "failed": {"refractive index": "an error in a change of 76%, against a bar of 3.5% and 18% for predicting no change"}}, "atoms_in_the_cell": {"B": 68, "Si": 33}, "density_g_per_cm3": 2.171, "youngs_modulus_gpa": 162.585, "mean_coordination": 5.168, "mean_bond_length_angstrom": 1.961, "formation_energy_ev_per_atom": 0.297, "pressure_gpa": -5.716, "bulk_modulus_gpa": 92.082, "shear_modulus_gpa": 67.422, "hse06_gap_between_levels_at_gamma_ev": 0.362, "failures": ["It gave no response to a field. Its gap in r²SCAN is under 0.25 eV, which is too narrow for a finite field."], "structure_from_the_learned_potential": {"cubic_cell_side_angstrom": 10.833, "positions_angstrom": {"B": [[3.157, 6.523, 5.595], [7.036, 8.723, 6.335], [1.408, 0.309, 10.129], [0.011, 3.779, 7.639], [9.173, 3.421, 6.646], [7.713, 7.082, 6.509], [2.352, 6.163, 10.197], [7.092, 6.586, 0.984], [0.334, 2.746, 9.031], [4.29, 0.419, 2.734], [6.679, 1.812, 9.087], [8.72, 1.836, 7.219], [6.236, 0.826, 7.708], [8.789, 7.514, 9.444], [2.762, 2.832, 0.857], [4.755, 3.863, 8.432], [7.108, 2.415, 7.485], [3.623, 9.592, 2.518], [2.443, 1.173, 0.626], [4.784, 6.965, 5.547], [5.291, 8.668, 5.775], [6.63, 8.976, 4.636], [6.556, 3.531, 8.776], [2.007, 7.584, 4.516], [3.875, 1.637, 1.63], [9.878, 7.003, 10.746], [0.4, 7.241, 5.188], [9.209, 8.426, 2.333], [4.296, 3.029, 6.935], [8.263, 6.26, 10.594], [2.257, 5.867, 7.02], [0.442, 6.319, 6.691], [6.341, 8.238, 1.276], [5.27, 2.702, 9.68], [1.773, 7.465, 6.336], [10.32, 4.176, 9.247], [7.781, 6.228, 4.934], [0.993, 4.615, 6.525], [9.68, 2.781, 10.151], [9.345, 0.426, 7.919], [7.868, 9.017, 9.523], [5.402, 7.88, 4.095], [7.13, 7.46, 3.801], [7.669, 7.655, 2.244], [2.648, 7.442, 0.316], [4.491, 1.084, 7.32], [1.713, 10.535, 0.797], [3.576, 10.768, 1.139], [10.331, 8.226, 1.043], [6.672, 9.341, 10.794], [0.991, 4.827, 3.4], [0.141, 5.31, 5.099], [9.335, 4.631, 7.866], [8.972, 6.633, 1.48], [5.969, 3.772, 7.11], [9.669, 8.945, 10.231], [6.897, 7.534, 10.179], [8.085, 8.04, 5.11], [3.896, 2.275, 8.561], [9.44, 9.737, 1.137], [2.178, 9.014, 3.491], [4.877, 8.387, 2.474], [0.845, 6.409, 3.863], [8.267, 10.188, 10.796], [5.07, 1.014, 9.027], [1.251, 3.771, 4.833], [5.926, 7.468, 6.943], [7.613, 9.485, 1.618]], "Si": [[2.974, 10.813, 4.321], [3.559, 5.58, 8.697], [5.339, 7.254, 8.838], [9.303, 6.631, 7.675], [7.585, 10.082, 7.708], [4.765, 3.213, 0.716], [5.813, 1.94, 5.901], [5.675, 5.215, 1.605], [6.118, 10.098, 3.002], [2.951, 4.274, 5.848], [10.74, 0.388, 1.733], [1.197, 4.058, 1.439], [0.054, 10.124, 8.901], [2.055, 9.061, 7.613], [4.843, 10.291, 10.354], [0.467, 10.474, 3.893], [3.388, 8.474, 9.529], [1.028, 1.688, 5.039], [1.495, 8.649, 1.47], [0.452, 5.54, 10.43], [3.835, 10.17, 6.407], [8.472, 1.184, 9.756], [6.303, 5.556, 6.241], [8.237, 4.436, 9.614], [10.766, 1.733, 7.13], [9.088, 4.663, 4.87], [9.641, 4.793, 2.511], [9.863, 8.505, 4.314], [3.952, 6.798, 1.696], [2.171, 2.237, 9.635], [2.791, 5.873, 3.59], [5.877, 5.889, 3.961], [10.12, 2.709, 1.248]]}}, "structure_relaxed_by_dft": {"cubic_cell_side_angstrom": 10.833, "positions_angstrom": {"B": [[3.136, 6.463, 5.566], [7.006, 8.721, 6.367], [1.451, 0.27, 10.052], [0.077, 3.757, 7.699], [9.068, 3.362, 6.606], [7.692, 7.063, 6.53], [2.279, 6.09, 10.241], [7.188, 6.56, 1.027], [0.362, 2.733, 9.02], [4.262, 0.437, 2.703], [6.745, 1.847, 9.073], [8.771, 1.776, 7.163], [6.275, 0.864, 7.672], [8.786, 7.504, 9.425], [2.719, 2.778, 0.758], [4.772, 3.883, 8.416], [7.127, 2.455, 7.445], [3.58, 9.581, 2.533], [2.427, 1.113, 0.57], [4.756, 6.95, 5.554], [5.254, 8.666, 5.79], [6.61, 8.982, 4.658], [6.57, 3.565, 8.752], [1.955, 7.577, 4.499], [3.799, 1.641, 1.602], [9.882, 7.097, 10.736], [0.358, 7.187, 5.203], [9.202, 8.496, 2.421], [4.306, 3.022, 6.906], [8.226, 6.303, 10.551], [2.231, 5.836, 7.02], [0.394, 6.285, 6.725], [6.318, 8.431, 1.432], [5.301, 2.725, 9.663], [1.741, 7.431, 6.329], [10.31, 4.156, 9.267], [7.771, 6.232, 4.946], [0.957, 4.577, 6.501], [9.81, 2.651, 10.163], [9.344, 0.392, 7.896], [7.857, 9.065, 9.534], [5.37, 7.88, 4.117], [7.136, 7.468, 3.833], [7.637, 7.67, 2.261], [2.647, 7.427, 0.288], [4.533, 1.097, 7.292], [1.679, 10.494, 0.754], [3.551, 10.733, 1.132], [10.282, 8.156, 1.156], [6.627, 9.237, 10.783], [1.048, 4.763, 3.346], [0.067, 5.345, 5.186], [9.364, 4.532, 7.826], [9.018, 6.744, 1.527], [5.969, 3.775, 7.081], [9.639, 8.919, 10.186], [6.988, 7.542, 10.086], [8.071, 8.065, 5.154], [3.919, 2.29, 8.537], [9.397, 9.809, 1.276], [2.132, 9.034, 3.515], [4.872, 8.445, 2.549], [0.825, 6.323, 3.89], [8.365, 10.148, 10.782], [5.122, 1.032, 9.013], [1.164, 3.758, 4.814], [5.881, 7.453, 6.949], [7.695, 9.507, 1.71]], "Si": [[2.951, 0.025, 4.318], [3.483, 5.573, 8.715], [5.358, 7.288, 8.864], [9.281, 6.595, 7.693], [7.572, 10.084, 7.71], [4.76, 3.203, 0.72], [5.85, 1.963, 5.834], [5.687, 5.239, 1.64], [6.123, 10.131, 3.019], [2.914, 4.244, 5.799], [10.777, 0.403, 1.8], [1.281, 4.14, 1.39], [0.104, 10.078, 8.903], [2.048, 9.022, 7.608], [4.856, 10.273, 10.314], [0.47, 10.431, 3.957], [3.376, 8.479, 9.555], [1.0, 1.679, 5.043], [1.491, 8.637, 1.479], [0.386, 5.574, 10.398], [3.805, 10.188, 6.405], [8.539, 1.131, 9.752], [6.28, 5.557, 6.23], [8.209, 4.568, 9.491], [10.79, 1.665, 7.176], [9.061, 4.645, 4.853], [9.746, 4.843, 2.516], [9.847, 8.536, 4.409], [3.991, 6.92, 1.658], [2.188, 2.18, 9.591], [2.769, 5.942, 3.498], [5.91, 5.893, 3.961], [10.198, 2.74, 1.26]]}}, "run_times": ["melt and quenches on learned NEPs in LAMMPS, and an anneal on PET-MAD-S 1.6, 6 runs (99 to 101 atoms): 4,663 to 5,884 s each on 4 vCPUs (AMD EPYC).", "r²SCAN+rVV10 relaxation in VASP, 6 runs (99 to 101 atoms): 346 to 851 s each on 16 vCPUs (AMD EPYC, Intel Xeon).", "r²SCAN response to a field in VASP, with no result, 3 runs: 25 to 53 s each on 16 vCPUs (AMD EPYC, Intel Xeon).", "r²SCAN+rVV10 elastic constants in VASP, 4 runs (99 to 101 atoms): 609 to 833 s each on 16 vCPUs (AMD EPYC, Intel Xeon).", "HSE06 levels in VASP, 4 runs (99 to 101 atoms): 45 to 54 s each on 16 vCPUs (AMD EPYC, Intel Xeon).", "r²SCAN optical spectrum in VASP, 4 runs (99 to 101 atoms): 184 to 223 s each on 16 vCPUs (AMD EPYC, Intel Xeon).", "r²SCAN response to a field in VASP (101 atoms): 1,045 s on 16 vCPUs (AMD EPYC).", "r²SCAN+rVV10 force constants in VASP (101 atoms): 621 s on 16 vCPUs (AMD EPYC).", "r²SCAN+rVV10 elastic constants in VASP, with no result, 2 runs: 308 to 406 s each on 16 vCPUs (AMD EPYC, Intel Xeon)."]}